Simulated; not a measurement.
{"step": "SiClI* → SiCl* + I*", "face": "IrSi(011)", "about": "Part of a network of reactions for the thermal atomic layer deposition of IrSi on itself. The slab was cut from the crystal at rev-vdW-DF2's lattice (a = 5.556, b = 3.295, c = 6.265 Å), and is 7.4 Å thick, with its lowest 50% of atoms held and Si outermost. In rev-vdW-DF2 it had the lowest surface energy, by only 1 to 3%, of 38 endings of 9 low-index faces that aren't polar, each in its smallest cell, at chemical potentials midway between those of the film's equilibria with its two neighbouring solids. In rev-vdW-DF2's tests of this slab with Cl, CO and an adatom, a finer k-mesh than the energies' moved an energy of adsorption by up to 0.03 eV (1.6%), and more held layers by 0.07 eV (4.1%), where the percentages are of those energies' mean size.", "method": "Plane-wave PAW DFT in our DFT code. rev-vdW-DF2 made the structures and vibrations, from starts that learned potentials proposed, and r²SCAN+rVV10, optB88-vdW and RPBE are single points on those structures. optB88-vdW is close kin to rev-vdW-DF2, so their agreement shows little, and RPBE has no dispersion, so it binds large fragments too weakly. A star marks what is adsorbed. Each fragment is alone in its cell on a clean face, where a film that grows is crowded and rough. Energies are electronic, with no zero-point energy unless they say so. The slab is Ir48Si48, with its lowest 48 atoms held, in a cell of 1.57 nm² by 22.5 Å, with a dipole correction. Its k-mesh is 2×2 shifted for structures and 2×2 shifted for energies, which are extrapolated from a Gaussian smearing of 0.2 eV. Each energy had a search for lower electronic states. rev-vdW-DF2's also tested for a magnet, and the other methods have spin only where it found one. Wavenumbers are with the slab held still, so by the reduced mass the stretch of a bond to one of its atoms is too low, by up to about half where that atom is much the lighter. Reactants and products are each at their lowest found, and apart, from runs that aren't among those timed here. Atoms count as bonded within 1.22 times the sum of their covalent radii plus 0.1 Å, and hollows of different stacking aren't told apart.", "search": "The learned potential PET-MAD began 18 scans and 40 guesses with the bonds half made, and refined the lowest, which it also tried at 24 other places. Another learned potential climbed from 32 copies of the lowest tops. A second search began from a low pose of SiClI* that DFT had relaxed, and DFT also tried pulling that apart. DFT tried 2 of the lowest paths, and a lower one may exist. Moves between sites and conformers are taken to be faster than the step. One calculator jumped between all these structures, which is the likely cause of any warning on its trajectory's energy.", "known_errors": ["Against 15 barriers of small molecules on Ru, Rh, Ir and NiAl, derived from measurements (three are those of functionals that match molecular beams, one of them RPBE), the mean absolute error was 0.41 eV (46% of the mean size) in rev-vdW-DF2, 0.50 (55%) in r²SCAN+rVV10, 0.35 (39%) in optB88-vdW and 0.16 (18%) in RPBE. On average rev-vdW-DF2 put the 7 from the gas 0.56 eV (77%) too low, the 5 splittings on the surface 0.29 eV (31%) too low and the 3 recombinations 0.28 eV (22%) too high. In rev-vdW-DF2, 29 differences between them of over 0.2 eV (0.87 on average) were 58% off, and 86% had the right sign. So rev-vdW-DF2 missed our pass mark (0.2 eV and 25%, with differences under 50% off and 85% right in sign). RPBE met it. Trends between faces are barely tested. No measured case had a halogen, a precursor or a large ligand, or was on Mo or a silicide.", "A random 162 steps were searched again on PET-MAD alone, about three times as hard and from another seed. In rev-vdW-DF2 its top was over 0.1 eV lower (about 14% of a typical barrier) in 24, and that much higher in 11. Only 10 of the lower ones were converged saddles that lead to the products, and those were at most 0.5 eV lower.", "As a test of the program alone, VASP made r²SCAN+rVV10 single points on the same structures for 1099 steps of smaller fragments without spin. Its barriers differed from our DFT code's by a mean 0.004 eV (0.6% of their mean size), and by at most 0.03."], "outcome": "On the lowest proposed path DFT found no saddle, and its start relaxed straight to the products. The top is no stationary point: DFT relaxed it with its reacting coordinates held where PET-MAD's path was highest, and with springs on any other bond within the adsorbate that was about to part.", "top_above_the_reactants_eV": {"r²SCAN+rVV10": 0.31, "optB88-vdW": 0.39, "RPBE": 0.3}, "reaction_energy_eV": {"rev-vdW-DF2": 0.08, "r²SCAN+rVV10": 0.09, "optB88-vdW": 0.08, "RPBE": -0.15, "range": "0.24 eV, of values near zero (0.01 eV without RPBE)", "signs": "differ, but only by RPBE's"}, "rates": {"about": "By transition-state theory, at kT/h over the highest in free energy of the top and the two sides, with no tunnelling, diffusion or count of equivalent paths. Where two fragments meet, a constant is per site, and is to be multiplied by both coverages. The adsorbate's atoms vibrate harmonically on a rigid slab, with imaginary modes and those under 50 cm⁻¹ raised to that, which understates the entropy of what is loosely bound.", "°C": [200, 300, 400], "forward": {"rev-vdW-DF2_zero_point_change_to_the_top_eV": -0.02, "rev-vdW-DF2_prefactor_over_the_top_at_300_°C_per_s": "3.9e+12", "log10_rate_constant_per_s": {"rev-vdW-DF2": [9.2, 9.8, 10.2], "r²SCAN+rVV10": [9.4, 10.0, 10.4], "optB88-vdW": [8.5, 9.3, 9.8], "RPBE": [9.6, 10.1, 10.5], "range": [1.1, 0.8, 0.7], "range_without_RPBE": [0.9, 0.7, 0.6]}}, "backward": {"rev-vdW-DF2_zero_point_change_to_the_top_eV": -0.01, "rev-vdW-DF2_prefactor_over_the_top_at_300_°C_per_s": "2.2e+12", "log10_rate_constant_per_s": {"rev-vdW-DF2": [9.7, 10.1, 10.5], "r²SCAN+rVV10": [10.0, 10.4, 10.7], "optB88-vdW": [9.1, 9.7, 10.1], "RPBE": [7.6, 8.4, 9.0], "range": [2.4, 2.0, 1.7], "range_without_RPBE": [0.9, 0.7, 0.6]}}}, "in_rev-vdW-DF2": {"apart": {"SiClI*": "Si to 2 Ir; I to 1 Si", "I*": "I to 1 Si", "SiCl*": "Si to 3 Ir and 2 Si"}, "along_the_path": {"top": {"eV_against_the_top_on_the_structures_mesh": 0.0, "parting_Si2–I3_Å": 3.15, "bonded": "Si to 2 Ir and 2 Si; I to 1 Si"}, "after": {"eV_against_the_top_on_the_structures_mesh": -0.4, "parting_Si2–I3_Å": 4.28, "bonded": "Si to 3 Ir and 2 Si; I to 1 Si"}}, "at_the_top": {"bonds_to_the_slab_Å": {"Si2–Ir(s)": [2.31, 2.35], "Si2–Si(s)": [2.77, 2.9], "I3–Si(s)": [2.58]}, "own_bonds_Å": {"Cl1–Si2": 2.08}, "bader_charge_e": 0.35, "bader_charges_e": {"Cl1": -0.72, "Si2": 1.47, "I3": -0.4}, "work_function_eV": {"clean": 4.95, "with_it": 4.97}, "d_band_centre_of_the_bonded_atoms_when_clean_eV": -2.11, "largest_move_of_a_slab_atom_Å": 0.26, "wavenumbers_cm-1": "34i 39 59 75 93 130 208 266 554", "structure_Å": "Cl1 0.00 0.00 2.77; Si2 1.13 -0.47 1.09; I3 3.42 -1.82 2.78; Si(s) 0.33 0.26 -1.60; Ir(s) 0.99 -1.97 -0.66; Ir(s) 2.55 0.57 -0.48; Si(s) 3.46 -1.67 0.19"}}, "notes": ["Another path has a saddle in rev-vdW-DF2, at +0.12 eV from this top."], "run_times": ["a search for a fragment's poses with the learned potential PET-MAD (99 atoms): 425 s on 16 vCPUs (AMD EPYC).", "a search for a step's saddles with the learned potential PET-MAD, 2 runs (99 atoms): 724 to 818 s each on 16 vCPUs (AMD EPYC, Intel Xeon).", "rev-vdW-DF2 search for a saddle and its ends in our DFT code, with the learned potential PET-MAD choosing the steps, 3 runs (99 atoms): 1,813 to 7,516 s each on 16 vCPUs (Intel Xeon).", "rev-vdW-DF2 relaxation of a slab in our DFT code (96 atoms): 55 s on 16 vCPUs (AMD EPYC).", "rev-vdW-DF2 single point on a slab in our DFT code, with a search for lower electronic states, 3 runs (96 to 99 atoms): 24 to 282 s each on 16 vCPUs (AMD EPYC).", "r²SCAN+rVV10 single point on a slab in our DFT code, with a search for lower electronic states, 2 runs (96 to 99 atoms): 126 to 142 s each on 16 vCPUs (AMD EPYC).", "optB88-vdW single point on a slab in our DFT code, with a search for lower electronic states, 2 runs (96 to 99 atoms): 24 to 35 s each on 16 vCPUs (AMD EPYC).", "RPBE single point on a slab in our DFT code, with a search for lower electronic states, 2 runs (96 to 99 atoms): 22 to 43 s each on 16 vCPUs (AMD EPYC, Intel Xeon).", "searches for saddles and their ends with a learned potential, and not DFT (99 atoms): 26 s on one shared H100.", "rev-vdW-DF2 force constants of an adsorbate by finite differences in our DFT code (99 atoms): 322 s on 16 vCPUs (AMD EPYC)."]}